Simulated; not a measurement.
{"formula": "GdFe4Al8", "space_group": "I4/mmm", "property": "surface energy and work function", "of": {"face": "(1 0 0)", "terminations": ["Al, with Al at 0.56 Å and 4 Fe at 0.80 Å beneath it as cut", "GdAl4, with Al at 1.38 Å beneath it as cut"]}, "method": {"name": "r²SCAN on a slab", "program": "dft", "known_error": "In our r²SCAN tests on four faces of Fe and Ni, work functions were 0.25 to 1.0 eV too low, and Fe's mean surface energy matched measurement; other magnets' are untested."}, "notes": ["The slab was started in the crystal's magnetic order, and no other was tried at the face.", "The surface stress is rough: in our test on one face of a metal, it went from 0.8 to 1.9 N/m with the mesh and the thickness.", "The moments are sizes, for each element's outermost atoms, however deep those lie. Each is within a sphere whose radius is about 0.4 of its atom's shortest bond, so a change in that bond at the face changes the value by that alone.", "The cut breaks 25.2 Al–Al (2.74 to 3.17 Å), 18.3 Fe–Al (2.53 to 2.64 Å), 9.2 Gd–Fe (3.33 Å) and 6.9 Gd–Al (2.99 to 3.17 Å) bonds per nm², for the two new faces together.", "The slab's two sides differ, so its energy and stress are their means, and any pair of numbers is in the order of the terminations.", "The slab is bare and stoichiometric. A learned potential (PET-OMat, with Tb for Gd) chose its cut and starting positions, from which r²SCAN relaxed it, with its middle held. A reconstruction may have been missed, and no other thickness was tried.", "The remaining notes are on the crystal's structure and ground state.", "r²SCAN can give a metal moments that are too large, or that the real one lacks, and can choose the wrong order."], "structure": {"cell": {"a": 8.738, "c": 5.001}, "sites": [["Gd", "2a", 0, 0, 0], ["Fe", "8f", 0.25, 0.25, 0.25], ["Al", "8i", 0.3419, 0, 0], ["Al", "8j", 0.2779, 0.5, 0]], "relaxed_in": "r²SCAN", "starting_structure": "a calculated one from the Materials Project", "slab": {"atoms": 39, "thickness_A": 13.1, "surface_cell": {"a": 5.0, "b": 8.74, "gamma": 90.0}}}, "values": {"mean_surface_energy_J_per_m2": 1.63, "work_function_eV": [4.34, 4.17], "mean_tensile_surface_stress_averaged_over_directions_N_per_m": 1.3, "outer_atoms_move_out_from_slab_middle_A": [{"Al": 0.04}, {"Al": {"least": -0.07, "greatest": 0.04}, "Gd": 0.08}], "moment_within_spheres_of_topmost_atoms_μB": [{"Fe": 2.39, "Gd": 7.21}, {"Fe": 2.08, "Gd": 7.18}], "their_moment_within_spheres_in_the_crystal_μB": [{"Fe": 2.03, "Gd": 7.19}, {"Fe": 2.03, "Gd": 7.19}]}, "ground_state": {"method": "r²SCAN", "program": "dft", "energy_above_hull_meV_per_atom": 0, "magnetic_order": "ferrimagnetic"}, "run_times": {"this_property": ["The learned potential PET-OMat, first guess at the structure, which DFT may not use (13 atoms): 7 s on 4 vCPUs (Intel Xeon).", "The learned potential PET-OMat, screening and relaxations of candidate slabs, 3 runs (at most 96 atoms): from 55 s (1 face) to 2.8 min (12 faces) on 16 vCPUs (AMD EPYC), summing to 5.1 min.", "r²SCAN relaxation in a fixed cell, 6 runs (spin-polarised, cell with vacuum): from 57 s (26 atoms, 64 k-points, 4 steps) to 2.9 min (39 atoms, 36 k-points, 5 steps) on 16 vCPUs (Intel Xeon), summing to 11 min.", "r²SCAN single point, 10 runs (spin-polarised): from 11 s (13 atoms, 11×11×11 k-mesh) to 4.3 min (39 atoms, 81 k-points, cell with vacuum) on 16 vCPUs, summing to 22 min.", "Together these used 10 vCPU-hours.", "These runs were for 6 cuts of its faces together."]}}